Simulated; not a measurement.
{"formula": "PuSb", "space_group": "P4/mmm", "property": "plasma frequency and Fermi velocity", "method": {"name": "r²SCAN+rVV10", "program": "The DFT code and BoltzTraP2 26.3.1", "known_error": "In our tests on 28 metals, its plasma frequencies missed the measured ones by 13% in the median and were mostly too high, most of all in the magnets Fe and FeSn, at 1.7 and 2.6 times the measured."}, "notes": ["BoltzTraP2 interpolated the bands from 455 irreducible k-points. The sums over the Fermi surface are at 300 K, without spin–orbit coupling. The plasma frequency is Drude's, unscreened. All electrons are taken to have one mean free path λ, which isn't calculated. Correlations that make electrons heavier are left out.", "In reality an actinide's 5f bands are much changed by spin–orbit coupling and by correlation, which are left out, so these figures are only a rough guide wherever those bands reach the Fermi level.", "These are the figures of the magnetic order that is given, and can change much with that order.", "The remaining notes are on the crystal's structure and ground state.", "A partly filled 5f shell has several states in r²SCAN, and a calculation can end in one that is up to 0.1 eV per atom above the lowest, with another gap and another ranking of the magnetic orders. In our tests, r²SCAN's volumes for metals with moments on plutonium ran from 6% too small to 10% too large. An order of the 5f electrons can distort a crystal far more here than it really does: in our tests it strained a cubic one by 3.5%.", "The ground state's moments on plutonium are the spins alone, without the orbital moments that spin–orbit coupling brings. The real moments on plutonium, and their order, may be quite different, and in many such metals they vanish.", "DFT can miss strong correlation in the 5f bands of plutonium, so the real states at the Fermi level may be quite different.", "r²SCAN+rVV10 can give a metal moments that are too large, or that the real one lacks, and can choose the wrong order."], "caution": "The crystal's structure or ground state is in some doubt; see the notes after the results.", "structure": {"cell": {"a": 3.708, "c": 3.941}, "sites": [["Pu", "1a", 0, 0, 0], ["Sb", "1d", 0.5, 0.5, 0.5]], "relaxed_in": "r²SCAN+rVV10", "starting_structure": "a calculated one from the Materials Project"}, "values": {"plasma_frequency_eV": 2.09, "rms_fermi_velocity_1e5_m_per_s": 2.6, "resistivity_times_mean_free_path_1e-16_ohm_m2": 34.2, "lowest_plasma_frequency_eV": 1.86, "highest_plasma_frequency_eV": 2.2, "resistivity_times_mean_free_path_along_best_axis_1e-16_ohm_m2": 31.5, "resistivity_times_mean_free_path_along_worst_axis_1e-16_ohm_m2": 35.7}, "ground_state": {"method": "r²SCAN+rVV10", "program": "dft", "energy_above_hull_meV_per_atom": 95, "magnetic_order": "antiferromagnetic"}, "notes_on_the_results": {"notes": ["The plasma frequency is 2.20 eV in the ab plane and 1.86 along c, with a root mean square of 2.09. On their own k-mesh, these sums have 0.67 states per eV and atom at the Fermi level.", "The resistivity times λ is 35.7 × 10⁻¹⁶ Ω m² in the ab plane and 31.5 along c, with a harmonic mean of 34.2.", "The remaining notes are on the crystal's structure and ground state.", "The crystal's relaxation began in space group Pm-3m with 2 atoms in the primitive cell, and didn't keep that symmetry.", "The crystal lies 95 meV per atom above another structure of this formula, a measured one (COD 1537951) in space group Fm-3m.", "Spin–orbit coupling takes the ground state's density of states at the Fermi level from 0.78 to 1.49 per eV per atom. So large a change may come from a sharp peak, and is then unreliable."]}, "run_times": {"this_property": ["r²SCAN+rVV10 single point with band energies, 5 runs (4 atoms, 1,960 k-points, spin-polarised): from 24 s to 37 s (both of those: bands at 320 k-points) on 16 vCPUs (AMD EPYC), summing to 2.6 min.", "BoltzTraP2, band interpolation and Boltzmann transport, 3 runs (4 atoms, 10 bands): from 5 s (75 irreducible k-points) to 6 s (455 irreducible k-points) on 4 vCPUs (Intel Xeon), summing to 16 s.", "Together these used 42 vCPU-minutes."]}}